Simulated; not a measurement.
{"formula": "CdF2", "space_group": "Fm-3m", "property": "the elastic constants, and the bulk, shear and Young's moduli", "method": {"name": "small strains, starting from the crystal as relaxed in RPBE", "program": "our DFT code", "run_in": "RPBE", "as_run": ["Our DFT code strained the relaxed crystal, in RPBE."], "in_general": "The cell is strained slightly along each independent direction, its atoms are relaxed, and the elastic constants are read from the stresses, in the ground state's own method and magnetic order. The moduli are Hill's means for a dense polycrystal at 0 K. They say how a perfect crystal gives at first, and nothing of when it yields or breaks. Our DFT code, VASP or ABINIT gives the forces and stresses, and our own scripts fit the constants to them. Outside our DFT code they also relax the atoms, and they correct VASP's stress for its cutoff."}, "notes": ["Our DFT code strained the relaxed crystal, in RPBE."], "caution": "Some of these results are doubtful; see the notes after them.", "structure": {"cell": {"a": 5.574}, "sites": [["Cd", "4a", 0, 0, 0], ["F", "8c", 0.25, 0.25, 0.25]], "relaxed_in": "RPBE", "starting_structure": "a measured one from the Crystallography Open Database"}, "values": {"bulk_modulus_in_GPa": 79, "shear_modulus_in_GPa": 21, "Young's_modulus_in_GPa": 58}, "notes_on_the_results": {"notes": ["Elastic constants in GPa (atoms relaxed under strains of about 1%): C₁₁ = 146, C₁₂ = 45.2, C₄₄ = 10.5.", "A polycrystal, by Hill's mean: bulk modulus 78.9 GPa, shear modulus 20.9 GPa, Young's modulus 57.6 GPa, Poisson's ratio 0.38. The crystal is so anisotropic that the mean is only a rough guide, since Reuss's and Voigt's bounds put the shear modulus between 15.3 and 26.5 GPa."]}, "run_times": {"this_calculation": ["Our DFT code, RPBE relaxation in a fixed cell for the elastic constants, 2 runs (3 atoms, 432 k-points, 2 steps): 2 s each on 4 vCPUs (Intel Xeon)."]}}